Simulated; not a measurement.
{"formula": "YCu2O4", "space_group": "I4_1/a", "property": "refractive index and optical absorption", "method": {"name": "r²SCAN by independent particles, moved to HSE06's gap, without excitons, local fields, phonons or spin–orbit coupling", "program": "dft", "known_error": "We have no test on magnets, and in our tests on 54 other crystals with direct gaps over 1.2 eV, it missed the refractive index measured below the gap by 3% on average."}, "notes": ["HSE06 can hold up moments and open a false gap in a compound of more than divalent copper that is really a metal.", "The onsets share the error of HSE06's gap. In our tests on nine magnetic oxides of copper, HSE06's gap was always wider than the measured one, by 1.4 eV on average.", "Coordinates of k are in the reciprocal axes of the conventional cell.", "The remaining notes are on the crystal's structure and ground state.", "r²SCAN can choose the wrong magnetic order, or give one to a crystal that really has none."], "caution": "Some of these results are doubtful; see the notes after them.", "structure": {"origin_choice": 2, "cell": {"a": 5.637, "c": 9.561}, "sites": [["Y", "4a", 0, 0.25, 0.125], ["Cu", "8d", 0, 0, 0.5], ["O", "16f", 0.1465, 0.0405, 0.3232]], "relaxed_in": "r²SCAN", "starting_structure": "a calculated one from the Alexandria database"}, "values": {"refractive_index_at_long_wavelengths": 2.59, "electronic_permittivity": 6.71, "refractive_index_at_589_nm": 3.55, "refractive_index_at_589_nm_by_polarisation": {"across c": 3.33, "along c": 3.96}, "birefringence_at_long_wavelengths": 0.601, "birefringence_at_589_nm": 0.885, "abbe_number": null, "onset_of_direct_absorption_at_1_per_μm_eV": 1.9, "onset_above_band_gap_eV": 0.05, "onset_of_direct_absorption_at_10_per_μm_eV": 1.95, "direct_absorption_at_589_nm_per_μm": 14, "efficiency_of_an_ideal_solar_cell_0.5_μm_thick_by_direct_absorption_percent": 20.8}, "ground_state": {"method": "r²SCAN", "program": "dft", "energy_above_hull_meV_per_atom": 0, "magnetic_order": "antiferromagnetic"}, "notes_on_the_results": {"notes": ["Every transition is moved up by 1.44 eV, which makes the least direct gap 1.90 eV, as in HSE06. The band gap in HSE06 is 1.85 eV, and without phonons nothing is absorbed between the two.", "The transition across r²SCAN's least direct gap, at a point near k = (0.16, 0.05, 1), is weak: its Kane energy 2|p|²/m is 0.16 eV, as a mean over polarisations (0.07 across c and 0.34 along c). No transition at that point up to 3.0 eV higher has a mean Kane energy of 1 eV. But absorption is strong just above that gap, so the transition across the least direct gap doesn't describe the edge.", "Some polarisation reaches 1 per μm at 1.90 eV, and at 2.01 eV all of them do, a spread of 0.11 eV.", "Up to 9 eV, the mean ε₂, smoothed, has peaks of 8.5 at 2.2 eV, 7.0 at 4.3 eV and 2.3 at 6.8 eV.", "Light of 589 nm lies above the direct gap, so the index there is the real part of a complex one, which we haven't tested and which can change fast with the wavelength. The mean index doesn't rise from 656 nm to 486, where it is 3.52 and 1.83, so it has no Abbe number.", "Sunlight (AM1.5G) offers 18.1 mA/cm² above the band gap of 1.85 eV, of which a film 500 nm thick on a mirror, with no reflection at its front, absorbs 14.6. With only the radiative loss of a perfect absorber with that gap, a film's efficiency would be 20.8%. That is as uncertain as the absorption near the edge.", "The shift exceeds the gap that it corrects, so the strength of the absorption near the edge is uncertain. Where that absorption is strong, the index is uncertain too, even at long wavelengths. In a magnet one shift for all transitions is crude, and those within an ion's own shell, which colour many such crystals, are missing. Its magnetic order, with its orbitals, has less symmetry than the given structure, and so adds to any difference between polarisations. Domains, or warmth, would average that part out.", "The order of its spins splits polarisations that the given structure makes alike, so the spread of the onsets is unsure, and the birefringence may owe something to that order.", "The remaining notes are on the crystal's structure and ground state.", "In its magnetic order, a distortion strains the crystal by up to 1.8% and shifts atoms by up to 0.05 Å, which is averaged out in the structure that is given.", "Without a U, the gap in r²SCAN of a compound with moments on an open d shell can be several times too narrow."]}, "run_times": {"this_property": ["HSE06 single point with band energies (14 atoms, 48 k-points, bands at 2 k-points, spin-polarised): 44 s on 16 vCPUs (AMD EPYC).", "r²SCAN single point with independent-particle optics, 2 runs (14 atoms, 245 k-points, spin-polarised): 44 s (1 k-point for the optics, 27 empty bands) and 11 min (47 empty bands) on 16 vCPUs (AMD EPYC).", "Together these used 3.3 vCPU-hours."]}}